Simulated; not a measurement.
{"formula": "Sr2Ni2As2N", "space_group": "C2/m", "property": "electric field gradients and quadrupole couplings", "method": {"name": "r²SCAN", "program": "our DFT code", "known_error": "In our tests on 74 crystals, 83 quadrupole couplings of various elements lay typically 10% from the measured ones, and within 25% four times in five, though small ones can be far off."}, "notes": ["The gradients are for atoms at rest. Vzz is the tensor's principal value of largest size. A coupling is the size of eQVzz/h, for the isotope's tabulated quadrupole moment Q (Stone, IAEA, INDC(NDS)-0833, 2021).", "The gradient at Ni is less sure than the known error says. In our repeats of gradients over 0.3 × 10²¹ V/m² that passed our other checks, our DFT code's and VASP's sizes differed by over a quarter at 17 of 48 sites of Ni and 12 of 44 of Ir, against 4% of all others."], "caution": "Some of these results are doubtful; see the notes after them.", "values": {"sites": {"Sr": {"Vzz_1e21_V_per_m2": -2.9, "asymmetry": 0.93, "isotope": "87Sr", "quadrupole_coupling_size_MHz": 21.4, "highest_NQR_line_MHz": 3.3}, "Ni": {"Vzz_1e21_V_per_m2": -2.14, "asymmetry": 0.71, "isotope": "61Ni", "quadrupole_coupling_size_MHz": 8.39, "highest_NQR_line_MHz": 4.54}, "As": {"Vzz_1e21_V_per_m2": 4.53, "asymmetry": 0.55, "Vzz_axis": "at 65° to its shortest bond (to Ni)", "isotope": "75As", "quadrupole_coupling_size_MHz": 34.0, "highest_NQR_line_MHz": 17.9}, "N": {"Vzz_1e21_V_per_m2": 1.06, "asymmetry": 0.21, "isotope": "14N", "quadrupole_coupling_size_MHz": 0.525, "highest_NQR_line_MHz": 0.421}}}, "structure": {"cell": {"a": 11.601, "b": 3.967, "c": 7.049, "beta": 125.47}, "sites": [["Sr", "4i", 0.4474, 0, 0.7059], ["Ni", "4i", 0.1778, 0, 0.0795], ["As", "4i", 0.1906, 0, 0.7541], ["N", "2a", 0, 0, 0]], "relaxed_in": "r²SCAN", "starting_structure": "a calculated one from the Alexandria database"}, "ground_state": {"method": "r²SCAN", "program": "our DFT code", "energy_above_hull_meV_per_atom": 27, "magnetic_order": "none"}, "notes_on_the_results": {"notes": ["By Löwdin's projections, As's p orbital along the axis of Vzz holds 1.24 electrons, and the two across it 1.30 each on average. These counts move charge from anions to cations, so they compare only between sites with like neighbours, and to about 0.03 electron. In our tests an imbalance of under 0.2 electron followed the gradient poorly.", "At Sr, Ni and N, a coarser mesh of k-points may change the gradient by up to a quarter, or by 0.04 × 10²¹ V/m² where it is small.", "Where the asymmetry is near 1, Vzz's sign and axis say little."]}, "run_times": {"this_property": ["Our DFT code, r²SCAN single point with electric field gradients, 2 runs (7 atoms): 31 s (1,536 k-points) and 67 s (3,267 k-points) on 16 vCPUs (Intel Xeon).", "Our DFT code, r²SCAN single point (7 atoms, 720 k-points): 22 s on 16 vCPUs (Intel Xeon).", "Together these used 32 vCPU-minutes."]}}